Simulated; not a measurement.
{"material": "amorphous Zr₀.₉Si₀.₁O₂ on monolayer MoS₂", "family": "amorphous insulators on monolayer channels", "design": {"channel": "MoS2", "host": "Zr", "guest": "Si", "share": 0.1, "nitrogen": 0}, "what": "one cell of amorphous Zr₀.₉Si₀.₁O₂", "formula": "Zr30O66Si3", "method": "Quenched from the melt with the learned potential PET-MAD, which also gave the vibrations, and relaxed with its cell in r²SCAN (our DFT code). The gap with vibrations is from one snapshot, so its difference from the gap at rest is noisy. A gap is at Γ. It passes over one filled level for every 20 anions, and up to as many empty ones that are spread over fewer than ten atoms. The optical permittivity is from r²SCAN in VASP.", "check_against_measurements": {"summary": "This method failed its check, against 20 barriers for holes by photoemission on MoS₂ and WS₂ of one or more layers. A change of insulator was 1.31 eV off (root mean square), where 0.5 was allowed and predicting no change gives 1.28. The values were 1.0 eV off, and the worst, one each of TiO₂ and ZnO, 2.5 eV. Three changes of channel on silica were 0.95 eV off, against 0.57. Six conduction edges by internal photoemission were from 0.4 eV too low to 1.4 eV too high. These figures are from before hydrogen was tethered to the anions in the melt. The channel's gap, which the barrier for electrons subtracts, is unchecked, as are the density, the permittivity and the bonds.", "properties": {}}, "caveats": ["By our own rule, a cell is partly crystallised if its cations' strongest Bragg peak is over half a perfect crystal's. Glassy ones have 0.15 to 0.4 of it, and some lie between.", "The hybrid's gaps of these glasses can miss those of real films by about 2 eV either way. Silica's is 9.9 eV against a measured 8.9 (Afanas'ev and Stesmans, 2000)."], "quench_ps": 14.1, "partly_crystallised": false, "density_g_cm3": 4.838, "optical_permittivity_zz": 4.181, "gap_ev": {"r2scan": 4.188, "hse06": 5.273, "dielectric_dependent_pbe0": 5.938, "dielectric_dependent_pbe0_with_vibrations": 5.692}, "cations": {"Si": {"anions_around": 4.0, "median_bond_angstrom": 1.628}, "Zr": {"anions_around": 6.367, "median_bond_angstrom": 2.11}}, "largest_force_left_ev_angstrom": 0.039, "structure_from_learned_potential": {"lattice_angstrom": [[11.028, 0.0, 0.0], [0.0, 11.028, 0.0], [0.0, 0.0, 11.028]], "sites_fractional": [["O", 0.6268, 0.5863, 0.5538], ["Zr", 0.9832, 0.5827, 0.9468], ["O", 0.8291, 0.2699, 0.2185], ["O", 0.5198, 0.1817, 0.011], ["Zr", 0.6216, 0.6463, 0.3818], ["Zr", 0.6335, 0.0474, 0.923], ["O", 0.4607, 0.2268, 0.2341], ["Zr", 0.0147, 0.5964, 0.4744], ["O", 0.6944, 0.8687, 0.9783], ["O", 0.213, 0.4528, 0.7967], ["Zr", 0.7232, 0.3959, 0.5525], ["O", 0.9625, 0.5467, 0.2959], ["O", 0.3533, 0.7294, 0.7628], ["O", 0.3209, 0.9453, 0.5857], ["O", 0.0056, 0.2111, 0.8261], ["Zr", 0.5083, 0.6862, 0.6633], ["Zr", 0.667, 0.9125, 0.1829], ["Zr", 0.4926, 0.5209, 0.12], ["O", 0.4662, 0.4433, 0.9551], ["Zr", 0.3029, 0.3526, 0.6483], ["O", 0.584, 0.6896, 0.8219], ["O", 0.8987, 0.7293, 0.0267], ["O", 0.6614, 0.0784, 0.2998], ["Si", 0.6513, 0.1047, 0.444], ["O", 0.5037, 0.9498, 0.0713], ["O", 0.3804, 0.2975, 0.8039], ["O", 0.4856, 0.5432, 0.308], ["O", 0.3449, 0.3583, 0.454], ["O", 0.3853, 0.0171, 0.2816], ["O", 0.3655, 0.1767, 0.5994], ["O", 0.2142, 0.104, 0.4171], ["O", 0.1452, 0.2603, 0.6242], ["Zr", 0.8997, 0.3053, 0.9508], ["O", 0.9349, 0.443, 0.8226], ["O", 0.084, 0.6427, 0.1152], ["O", 0.0761, 0.8665, 0.1857], ["O", 0.8804, 0.4648, 0.057], ["O", 0.6255, 0.4012, 0.7062], ["O", 0.1068, 0.431, 0.0076], ["Zr", 0.3458, 0.54, 0.4287], ["Zr", 0.2835, 0.3805, 0.9561], ["Zr", 0.3814, 0.0812, 0.1105], ["Si", 0.9273, 0.7401, 0.6681], ["O", 0.8638, 0.6745, 0.5566], ["O", 0.5787, 0.8265, 0.3276], ["O", 0.0206, 0.0242, 0.5609], ["Zr", 0.1894, 0.0764, 0.6073], ["O", 0.0726, 0.7218, 0.6349], ["Zr", 0.3767, 0.1769, 0.4003], ["Zr", 0.1223, 0.0931, 0.9357], ["O", 0.6461, 0.2487, 0.4689], ["O", 0.0293, 0.9274, 0.9331], ["O", 0.7993, 0.0327, 0.8322], ["O", 0.0019, 0.7745, 0.3885], ["O", 0.5542, 0.6804, 0.0871], ["O", 0.127, 0.4992, 0.5913], ["O", 0.9877, 0.182, 0.0645], ["Zr", 0.4112, 0.8819, 0.4237], ["Zr", 0.8604, 0.8566, 0.8939], ["O", 0.8479, 0.2517, 0.6382], ["O", 0.7554, 0.6489, 0.2469], ["O", 0.7246, 0.2704, 0.94], ["Si", 0.9695, 0.2076, 0.2127], ["O", 0.1276, 0.6818, 0.8829], ["O", 0.5128, 0.0554, 0.477], ["O", 0.8319, 0.882, 0.221], ["O", 0.8953, 0.6857, 0.8034], ["Zr", 0.8031, 0.4657, 0.229], ["Zr", 0.4889, 0.7839, 0.9459], ["O", 0.0599, 0.3204, 0.2447], ["O", 0.3272, 0.7457, 0.021], ["O", 0.2421, 0.8519, 0.3779], ["O", 0.8859, 0.8768, 0.6992], ["O", 0.4937, 0.9438, 0.8404], ["Zr", 0.4685, 0.0157, 0.675], ["O", 0.3644, 0.5363, 0.6201], ["Zr", 0.9993, 0.3589, 0.6732], ["O", 0.2554, 0.2109, 0.0159], ["Zr", 0.0873, 0.9397, 0.3537], ["O", 0.538, 0.8591, 0.6051], ["O", 0.7082, 0.4657, 0.3826], ["O", 0.2138, 0.0617, 0.7873], ["O", 0.5806, 0.1451, 0.7629], ["O", 0.7169, 0.0741, 0.0877], ["Zr", 0.1296, 0.4796, 0.1924], ["Zr", 0.2109, 0.628, 0.7273], ["Zr", 0.1622, 0.808, 0.0306], ["Zr", 0.5631, 0.3153, 0.845], ["O", 0.4323, 0.7009, 0.4664], ["Zr", 0.8663, 0.0656, 0.6563], ["O", 0.2388, 0.9823, 0.0418], ["O", 0.6385, 0.4101, 0.1467], ["O", 0.9065, 0.4458, 0.5353], ["O", 0.1865, 0.5667, 0.3569], ["O", 0.7451, 0.0348, 0.5304], ["Zr", 0.6382, 0.2206, 0.1639], ["O", 0.9932, 0.0896, 0.2909], ["Zr", 0.9349, 0.7349, 0.2174], ["O", 0.3082, 0.4642, 0.1348]]}, "structure_after_r2scan": {"lattice_angstrom": [[10.934, 0.052, -0.062], [0.052, 10.958, -0.081], [-0.062, -0.081, 11.106]], "sites_fractional": [["O", 0.6301, 0.5829, 0.5559], ["Zr", 0.9815, 0.5803, 0.9437], ["O", 0.8307, 0.2706, 0.2205], ["O", 0.5179, 0.1863, 0.0167], ["Zr", 0.6258, 0.6478, 0.3857], ["Zr", 0.6328, 0.051, 0.928], ["O", 0.4584, 0.2257, 0.2402], ["Zr", 0.014, 0.5976, 0.4708], ["O", 0.6929, 0.8717, 0.9786], ["O", 0.2146, 0.4561, 0.7947], ["Zr", 0.7187, 0.3981, 0.5509], ["O", 0.9634, 0.5446, 0.2925], ["O", 0.358, 0.7292, 0.7703], ["O", 0.3206, 0.943, 0.5839], ["O", 0.9986, 0.1998, 0.8186], ["Zr", 0.5113, 0.6858, 0.6663], ["Zr", 0.6659, 0.912, 0.1848], ["Zr", 0.4892, 0.5297, 0.1175], ["O", 0.4648, 0.4489, 0.9531], ["Zr", 0.3054, 0.3554, 0.6483], ["O", 0.5924, 0.6908, 0.8226], ["O", 0.8951, 0.7263, 0.0231], ["O", 0.6631, 0.0757, 0.3052], ["Si", 0.6502, 0.1047, 0.4482], ["O", 0.5027, 0.9497, 0.0748], ["O", 0.3782, 0.2949, 0.8053], ["O", 0.4855, 0.5501, 0.3047], ["O", 0.3454, 0.3593, 0.4549], ["O", 0.3786, 0.0177, 0.2814], ["O", 0.3653, 0.1773, 0.5996], ["O", 0.2105, 0.0983, 0.4217], ["O", 0.1464, 0.2632, 0.6266], ["Zr", 0.9006, 0.3015, 0.9468], ["O", 0.934, 0.4397, 0.821], ["O", 0.0839, 0.64, 0.1123], ["O", 0.08, 0.8643, 0.1826], ["O", 0.8792, 0.4628, 0.0544], ["O", 0.6115, 0.399, 0.7001], ["O", 0.1042, 0.4252, 0.004], ["Zr", 0.3485, 0.5414, 0.428], ["Zr", 0.2829, 0.3787, 0.9537], ["Zr", 0.3797, 0.0822, 0.1112], ["Si", 0.9243, 0.7443, 0.6645], ["O", 0.862, 0.6825, 0.5486], ["O", 0.58, 0.8269, 0.3293], ["O", 0.0165, 0.0295, 0.5748], ["Zr", 0.1884, 0.0769, 0.6101], ["O", 0.0716, 0.7269, 0.6342], ["Zr", 0.3738, 0.1755, 0.4031], ["Zr", 0.1241, 0.0863, 0.9317], ["O", 0.6383, 0.2513, 0.4658], ["O", 0.0314, 0.9212, 0.9308], ["O", 0.8002, 0.0347, 0.8421], ["O", 0.004, 0.7749, 0.3838], ["O", 0.5638, 0.6845, 0.0855], ["O", 0.1263, 0.5022, 0.5907], ["O", 0.9867, 0.1787, 0.0614], ["Zr", 0.4127, 0.8813, 0.4233], ["Zr", 0.8585, 0.8556, 0.893], ["O", 0.8422, 0.2609, 0.6367], ["O", 0.7567, 0.6507, 0.2487], ["O", 0.7251, 0.2698, 0.9339], ["Si", 0.9706, 0.2053, 0.2093], ["O", 0.1293, 0.6779, 0.8836], ["O", 0.5118, 0.0535, 0.4788], ["O", 0.834, 0.8829, 0.2168], ["O", 0.8972, 0.6851, 0.7973], ["Zr", 0.8006, 0.4669, 0.2247], ["Zr", 0.4929, 0.7841, 0.9449], ["O", 0.066, 0.3152, 0.2409], ["O", 0.3339, 0.7337, 0.0267], ["O", 0.2467, 0.8412, 0.3726], ["O", 0.8776, 0.8796, 0.7009], ["O", 0.4909, 0.947, 0.8458], ["Zr", 0.4673, 0.015, 0.6804], ["O", 0.3641, 0.5405, 0.6192], ["Zr", 0.9979, 0.3637, 0.668], ["O", 0.2538, 0.2082, 0.014], ["Zr", 0.0933, 0.9371, 0.3485], ["O", 0.5429, 0.8593, 0.614], ["O", 0.7093, 0.466, 0.38], ["O", 0.2219, 0.0585, 0.7877], ["O", 0.5808, 0.1445, 0.7661], ["O", 0.7146, 0.077, 0.0938], ["Zr", 0.1295, 0.4764, 0.1899], ["Zr", 0.2114, 0.6316, 0.7268], ["Zr", 0.1678, 0.8018, 0.0304], ["Zr", 0.5626, 0.3184, 0.8444], ["O", 0.44, 0.7014, 0.4708], ["Zr", 0.8659, 0.0741, 0.6693], ["O", 0.2417, 0.9771, 0.0372], ["O", 0.6342, 0.4113, 0.1459], ["O", 0.9049, 0.4509, 0.5333], ["O", 0.1873, 0.5631, 0.3557], ["O", 0.745, 0.0421, 0.539], ["Zr", 0.6344, 0.2215, 0.1734], ["O", 0.9949, 0.0872, 0.2868], ["Zr", 0.9356, 0.734, 0.2134], ["O", 0.3071, 0.4625, 0.1316]]}, "run_times": ["r²SCAN and HSE06 on the channel in our DFT code, 2 runs (3 to 12 atoms): 8 to 30 s each on 16 vCPUs (AMD EPYC, Intel Xeon).", "melt, quench and vibrations of the glass with PET-MAD, 6 runs (99 atoms): 1,009 to 1,249 s each on 4 vCPUs (Intel Xeon).", "r²SCAN relaxation of the glass in our DFT code, 6 runs (99 atoms): 98 to 351 s each on 16 vCPUs (AMD EPYC, Intel Xeon).", "levels of the glass in our DFT code, once with HSE06 and twice with dielectric-dependent PBE0, 6 runs (99 atoms): 183 to 368 s each on 16 vCPUs (AMD EPYC).", "melt and quench of the film with PET-MAD, 16 runs (123 atoms): 1,449 to 3,021 s each on 4 vCPUs (AMD EPYC).", "relaxation of the sheet on the film with PET-MAD and D3, 16 runs (159 atoms): 525 to 698 s each on 4 vCPUs (AMD EPYC).", "r²SCAN+rVV10 relaxation of the stack in our DFT code, 16 runs (159 atoms): 65 to 202 s each on 16 vCPUs (AMD EPYC, Intel Xeon)."]}